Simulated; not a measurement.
{"formula": "Sc3BO6", "space_group": "Cmc2_1", "property": "electric field gradients and quadrupole couplings", "method": {"name": "r²SCAN", "program": "dft", "known_error": "In our tests on 74 crystals, 83 quadrupole couplings of various elements lay typically 10% from the measured ones, and within 25% four times in five, though small ones can be far off."}, "notes": ["The gradients are for atoms at rest. Vzz is the tensor's principal value of largest size. A coupling is the size of eQVzz/h, for the isotope's tabulated quadrupole moment Q (Stone, IAEA, INDC(NDS)-0833, 2021). A site's number counts its element's sites in the structure's order.", "The remaining notes are on the crystal's structure and ground state.", "The gap in r²SCAN is typically 20 to 30% too narrow, by our tests."], "caution": "Some of these results are doubtful; see the notes after them.", "values": {"sites": {"Sc1": {"Vzz_1e21_V_per_m2": 3.12, "asymmetry": 0.37, "isotope": "45Sc", "quadrupole_coupling_size_MHz": 16.6, "highest_NQR_line_MHz": 3.5}, "Sc2": {"Vzz_1e21_V_per_m2": -3.68, "asymmetry": 0.89, "isotope": "45Sc", "quadrupole_coupling_size_MHz": 19.6, "highest_NQR_line_MHz": 3.84}, "B": {"Vzz_1e21_V_per_m2": -0.16, "asymmetry": 0.81, "Vzz_axis": "at 24° to its shortest bond (to O)", "isotope": "11B", "quadrupole_coupling_size_MHz": 0.157, "highest_NQR_line_MHz": 0.087}, "O1": {"Vzz_1e21_V_per_m2": 7.72, "asymmetry": 0.04, "isotope": "17O", "quadrupole_coupling_size_MHz": 4.78, "highest_NQR_line_MHz": 1.43}, "O2": {"Vzz_1e21_V_per_m2": 4.06, "asymmetry": 0.1, "isotope": "17O", "quadrupole_coupling_size_MHz": 2.51, "highest_NQR_line_MHz": 0.752}, "O3": {"Vzz_1e21_V_per_m2": 4.98, "asymmetry": 0.48, "isotope": "17O", "quadrupole_coupling_size_MHz": 3.08, "highest_NQR_line_MHz": 0.889}, "O4": {"Vzz_1e21_V_per_m2": -2.09, "asymmetry": 0.52, "isotope": "17O", "quadrupole_coupling_size_MHz": 1.29, "highest_NQR_line_MHz": 0.37}}}, "structure": {"cell": {"a": 8.159, "b": 10.212, "c": 4.84}, "sites": [["Sc", "4a", 0, 0.1021, 0], ["Sc", "8b", 0.1903, 0.3933, 0.0569], ["B", "4a", 0, 0.3044, 0.6066], ["O", "4a", 0, 0.2942, 0.3001], ["O", "4a", 0, 0.4411, 0.72], ["O", "8b", 0.1447, 0.24, 0.742], ["O", "8b", 0.1617, 0.0198, 0.281]], "relaxed_in": "r²SCAN", "starting_structure": "a calculated one from the Alexandria database"}, "ground_state": {"method": "r²SCAN", "program": "dft", "energy_above_hull_meV_per_atom": 56, "magnetic_order": "none"}, "notes_on_the_results": {"notes": ["By Löwdin's projections, B's p orbital along the axis of Vzz holds 0.62 electrons, and the two across it 0.60 each on average. These counts move charge from anions to cations, so they compare only between sites with like neighbours, and to about 0.03 electron. In our tests an imbalance of under 0.2 electron followed the gradient poorly.", "Where the asymmetry is near 1, Vzz's sign and axis say little."]}, "run_times": {"this_property": ["r²SCAN single point with electric field gradients (20 atoms, 192 k-points): 20 s on 4 vCPUs (AMD EPYC).", "r²SCAN single point (20 atoms, 192 k-points): 26 s on 4 vCPUs (AMD EPYC).", "Together these used 3.1 vCPU-minutes."]}}